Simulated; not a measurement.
{"material": "amorphous Zn₆₄In₁₈Sn₁₈ oxide", "nominal_atomic_percent": {"In": 7.93, "O": 55.95, "Sn": 7.93, "Zn": 28.19}, "how_its_cells_were_made": "The learned potential PET-MAD-S 1.6 cooled 6 melts of about 101 atoms (starting temperature 2500 to 3600 K) at 55 to 80 K/ps, with its pressure corrected to DFT's, to 45% of their starting temperature, and then to 300 K in a few ps. VASP, in r²SCAN+rVV10 without spin, then relaxed each glass's atoms and volume at 0 K. Springs kept the hot anions from pairing. So fast a quench leaves more disorder than a real glass has, and the composition may really crystallise or unmix.", "cell": "Number 6 of 6. One cell's values scatter about the glass's.", "atoms_in_the_cell": {"In": 8, "O": 56, "Sn": 8, "Zn": 28}, "structure": {"method": "A learned potential's quench, last relaxed in r²SCAN+rVV10 by our DFT code.", "cubic_cell_side_angstrom": 10.774, "positions_angstrom": {"In": [[5.64, 0.99, 8.44], [10.4, 6.38, 4.51], [1.51, 0.66, 8.11], [6.01, 2.37, 0.99], [10.7, 5.72, 7.49], [5.09, 4.35, 3.44], [7.65, 7.41, 7.23], [4.48, 7.57, 1.61]], "O": [[0.75, 2.43, 4.13], [0.61, 4.71, 5.59], [2.73, 8.84, 1.4], [0.57, 9.49, 8.24], [8.46, 9.2, 7.87], [6.95, 4.58, 7.91], [9.02, 6.16, 6.16], [1.85, 2.36, 9.31], [8.76, 3.09, 5.61], [7.78, 1.49, 0.63], [2.44, 10.58, 10.09], [0.48, 5.62, 2.66], [4.66, 8.68, 3.53], [6.87, 3.34, 2.9], [4.85, 1.26, 10.37], [8.46, 9.65, 10.48], [5.73, 6.36, 2.81], [4.69, 0.32, 4.82], [10.43, 0.01, 2.47], [10.39, 1.51, 10.37], [2.5, 0.79, 1.97], [7.75, 1.29, 8.09], [2.93, 7.7, 8.8], [3.12, 10.64, 7.05], [4.08, 4.48, 9.64], [0.86, 7.25, 6.2], [5.23, 9.01, 0.39], [7.76, 0.45, 4.1], [4.28, 3.22, 1.87], [9.48, 6.87, 8.73], [7.48, 8.98, 2.81], [6.74, 6.98, 9.18], [4.76, 2.51, 7.43], [8.45, 6.49, 1.1], [9.51, 9.5, 5.47], [3.45, 5.83, 4.11], [10.1, 3.61, 7.93], [6.72, 7.96, 5.44], [3.91, 8.02, 6.13], [2.0, 2.55, 6.65], [10.56, 0.95, 6.8], [6.67, 4.36, 0.4], [0.23, 8.14, 0.07], [5.93, 5.17, 5.25], [9.4, 4.41, 10.67], [3.21, 6.04, 0.94], [5.71, 9.75, 8.41], [9.44, 3.01, 2.45], [1.2, 5.15, 9.09], [10.36, 8.08, 3.12], [3.84, 3.01, 4.56], [5.24, 0.53, 2.17], [3.45, 5.09, 6.96], [1.35, 3.41, 0.87], [8.56, 5.55, 3.52], [1.58, 9.79, 4.46]], "Sn": [[0.2, 3.5, 9.85], [6.04, 10.2, 3.65], [5.08, 7.06, 4.79], [9.81, 8.76, 9.32], [0.05, 2.78, 6.03], [8.26, 4.46, 1.67], [9.16, 9.73, 3.59], [3.94, 10.55, 0.71]], "Zn": [[0.5, 9.18, 6.19], [1.28, 9.06, 2.6], [7.88, 4.87, 5.25], [2.86, 6.03, 9.7], [2.58, 4.28, 5.38], [1.52, 1.34, 0.34], [3.03, 3.51, 8.21], [8.83, 0.01, 6.86], [0.5, 3.61, 2.63], [10.32, 6.95, 1.39], [3.36, 9.68, 5.21], [8.32, 5.95, 9.97], [8.19, 2.32, 3.91], [4.04, 9.06, 7.92], [8.17, 3.15, 7.64], [7.55, 7.08, 2.77], [8.5, 0.74, 9.82], [1.93, 8.69, 10.16], [3.79, 1.69, 3.14], [3.2, 3.95, 0.51], [2.31, 5.91, 2.6], [5.3, 4.34, 6.92], [9.51, 1.34, 1.39], [5.91, 5.12, 9.53], [3.72, 1.61, 6.03], [1.2, 0.71, 3.62], [2.61, 6.83, 6.95], [6.71, 8.89, 9.86]]}}, "density": {"method": "The volume that VASP's r²SCAN+rVV10 gave after the learned potential's quench.", "known_error": "It was 4% from the measured density (root mean square) in 45 oxide glasses and dense films.", "g_per_cm3": 6.1}, "thermal_conductivity": {"method": "Calculated by the harmonic theory of Allen and Feldman, in r²SCAN+rVV10 without spin, by our plane-wave PAW DFT code. That relaxed the cell's atoms again at its volume, to 0.003 eV/Å, and found its force constants by perturbation theory, at 500 eV and Γ. They were interpolated to 4×4×4 wavevectors, with the long-ranged forces of the Born charges. A mode's diffusivity sums its couplings to the others by the heat flux, and we gave that sum's delta function a Gaussian's standard deviation of 0.96 meV, which is four spacings of the lower half of the modes. The modes have Bose–Einstein statistics, and the structure is frozen at every temperature. Anharmonicity, the long free paths of sound waves, any electrons' heat and a film's interfaces are left out.", "known_error": "It usually reads low, and it failed its check on films. For about 55 bulk oxide glasses at room temperature, it gave a median 0.8 of the measured value, and 0.65 to 1.1 for eight in ten. About a quarter of those were measured as diffusivities, which we multiplied by our own heat capacities. For 19 oxide and nitride films the median was 0.8 too, but that range was 0.5 to 1.6, and it predicted the changes between one laboratory's films no better than assuming none. In–Zn and In–Ga–Zn oxides read 0.45 to 0.75, and no oxide of Hf or Zr could be checked. Other temperatures are nearly unchecked, and the cold values can be much lower still, as Si₃N₄'s was at 100 K.", "cautions": ["Some of these results are doubtful; see the notes after them."], "at_300_k_w_per_m_k": 0.806, "along_x_y_and_z_at_300_k_w_per_m_k": [0.799, 0.803, 0.815], "by_temperature_w_per_m_k": {"100 K": 0.472, "150 K": 0.608, "200 K": 0.7, "250 K": 0.763, "300 K": 0.806, "400 K": 0.857, "500 K": 0.884, "600 K": 0.901}, "notes_on_the_results": {"cautions": ["In this cell, the Bragg reflections are near or over our limit for a glass, so there may be some crystalline order."]}}, "dielectric_response": {"method": "Perturbation theory in r²SCAN+rVV10 by our DFT code, on a shifted 2×2×2 mesh, with the ions' part from the harmonic modes at Γ. One soft mode can dominate that part in a cell.", "known_error": "These weren't themselves checked against measurements. In 356 oxide cells both constants were a median 2% above those of a method in VASP, whose static constant erred by about 25% against measured oxides. That one was 1.6 to 1.8 times too high for five of nine films with much La or Zr, and only 0.4 to 0.6 of the four highest measured constants, those of Nb₂O₅, SrTa₂O₆, LaLuO₃ and a bismuth borate.", "electronic_dielectric_constant": 4.38, "static_dielectric_constant": 13.9, "mean_born_charges_e": {"In": 3.23, "O": -2.09, "Sn": 3.87, "Zn": 2.14}}, "run_times": ["r²SCAN+rVV10 relaxation, perturbation theory with a field and Allen–Feldman sums in our DFT code (100 atoms): 683 s on 16 vCPUs (AMD EPYC)."]}